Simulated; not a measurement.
{"formula": "Sb2TeSe5", "space_group": "Cmcm", "property": "surface energy and work function", "of": {"face": "(1 0 0)", "termination": "half a plane of Sb2TeSe5, with Sb2TeSe5 at 2.84 Å beneath it as cut"}, "method": {"name": "r²SCAN+rVV10 on a slab", "program": "dft", "known_error": "In our r²SCAN tests, work functions were 0.2 eV too low on average and up to 0.7 (37 faces of 16 crystals), and five elements' mean surface energies within 21% of measurement; compounds' are untested."}, "notes": ["The surface stress is rough: in our test on one face of a metal, it went from 0.8 to 1.9 N/m with the mesh and the thickness.", "The cut leaves half of one plane on each side, and a face that ends in a whole plane can have very different values.", "The cut breaks 6.7 Sb–Se (2.84 to 3.12 Å) and 2.2 Te–Se (2.88 Å) bonds per nm², for the two new faces together.", "The slab is bare and stoichiometric. A learned potential (PET-OMat) chose its cut and starting positions, from which r²SCAN+rVV10 relaxed it, with its middle held. A reconstruction may have been missed, and no other thickness was tried.", "The values leave out spin–orbit coupling."], "caution": "Some of these results are doubtful; see the notes after them.", "values": {"surface_energy_J_per_m2": 0.16, "work_function_eV": null, "tensile_surface_stress_averaged_over_directions_N_per_m": -0.1, "outer_atoms_move_out_from_slab_middle_A": {"Se": {"least": 0.22, "greatest": 0.4}, "Sb": 0.17, "Te": 0.11}}, "structure": {"cell": {"a": 5.685, "b": 13.475, "c": 13.246}, "sites": [["Sb", "8f", 0, 0.1732, 0.0562], ["Te", "4c", 0, 0.8169, 0.25], ["Se", "4c", 0, 0.2824, 0.25], ["Se", "8f", 0, 0.0515, 0.6132], ["Se", "8f", 0, 0.3344, 0.5568]], "relaxed_in": "r²SCAN+rVV10", "starting_structure": "a calculated one from the Alexandria database", "slab": {"atoms": 64, "thickness_A": 11.4, "surface_cell": {"a": 13.25, "b": 13.48, "gamma": 90.0}}}, "ground_state": {"method": "r²SCAN+rVV10", "program": "dft", "energy_above_hull_meV_per_atom": 125, "magnetic_order": "none"}, "notes_on_the_results": {"notes": ["The crystal has next to no gap, but the slab has one of 0.82 eV, and its Fermi level is taken at the middle of that. So its levels are unreliable, and aren't given as values.", "The atoms of so soft a crystal can stay where the learned potential left them, with forces under the limit, so the outer atoms' moves are unsure.", "Another cut of this face gives 0.21 J/m²."]}, "run_times": {"this_property": ["The learned potential PET-OMat, first guess at the structure, which DFT may not use (16 atoms): 9 s on 4 vCPUs (Intel Xeon).", "The learned potential PET-OMat, screening and relaxations of candidate slabs, 3 runs (at most 112 atoms): from 95 s (1 face) to 12 min (15 faces) on 16 vCPUs (AMD EPYC), summing to 15 min.", "r²SCAN+rVV10 relaxation in a fixed cell, 4 runs (cell with vacuum): from 61 s (32 atoms, 21 k-points, 6 steps) to 2.5 min (64 atoms, 9 k-points, 10 steps) on 16 vCPUs, summing to 7.8 min.", "r²SCAN+rVV10 single point, 4 runs: from 49 s (16 atoms, 520 k-points) to 2.7 min (16 atoms, 575 k-points) on 16 vCPUs, summing to 6.7 min.", "r²SCAN+rVV10 single point (64 atoms, 25 k-points, cell with vacuum): 6 s on one H100 GPU.", "r²SCAN+rVV10 single point, 2 runs: 56 s (16 atoms, 500 k-points) and 2.4 min (32 atoms, 50 k-points, cell with vacuum) on 4 vCPUs.", "r²SCAN+rVV10 relaxation in a fixed cell (48 atoms, 15 k-points, cell with vacuum, 7 steps): 82 s on 16 vCPUs (AMD EPYC).", "r²SCAN+rVV10 single point (48 atoms, 40 k-points, cell with vacuum): 77 s on 16 vCPUs (AMD EPYC).", "r²SCAN+rVV10 single point with band energies, 3 runs (cell with vacuum): from 2.1 min (64 atoms, 25 k-points, bands at 12 k-points) to 4.0 min (48 atoms, 40 k-points, bands at 14 k-points) on 16 vCPUs, summing to 8.3 min.", "Together these used 11 vCPU-hours and 6 s of an H100.", "These runs were for 5 cuts of its faces together."]}}